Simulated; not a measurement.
{"material": "amorphous Zr₇₀Al₃₀", "family": "amorphous metals", "design": {"base": "Zr", "second": "Al", "second_percent": 30, "third": null, "third_percent": 0, "fourth": null, "fourth_percent": 0}, "nominal_atomic_percent": {"Al": 30.0, "Zr": 70.0}, "method": "One cell of this glass, which learned potentials quenched from the melt and DFT then relaxed. One cell's values scatter about the glass's. So fast a quench leaves more disorder than a real glass has, and the composition may really crystallise or unmix. VASP then calculated the cells in r²SCAN at one k-point, without spin. A cell counts as relaxed if no force is over 0.15 eV/Å. For the moduli, our DFT code relaxed the atoms of this cell further, to a tolerance of 0.01 eV/Å, in r²SCAN at one k-point, at VASP's volume and with spin treated as in VASP. No atom moved by more than 0.03 Å. Our DFT code then relaxed the atoms again under each of six strains, at ±1%. A cell gives no moduli if an atom then moves by over 0.15 Å. One k-point is coarse for a metal, so a finer mesh could move the moduli either way. The moduli are Voigt's averages, an upper bound. Neighbours are counted within the mean of their solid-angle shells, and their means are over the atoms. The mean bond length averages each kind of bond's median. The formation energy is from the elements' crystals and molecules, whose runs had their own cutoff and k-meshes, with no correction.", "check_against_measurements": {"summary": "Against measurements on amorphous metals, this method's mean error, and its root-mean-square error in a change, were: density 3% high and 9% (31 cases); Young's modulus 9% low and 17% (58 cases, and 2 with no value). Over amorphous materials of all sorts, they were 1% high and 2% for 50 bond lengths, and 1% high and 13% for 53 coordination numbers. No formation energy or thermal conductivity was compared. Magnetisations were compared almost only for alloys rich in Fe, Co and Ni. The spins start parallel, so a dilute alloy can keep a moment here and really be no ferromagnet, as Co₄₅Y₅₅ did, with 0.12 T. Moduli for which DFT relaxed the atoms under strain, as here, weren't compared with measurements. In those that were, a learned potential proposed how the atoms shift, which relaxes them less fully, and so gives stiffer values. So this record's method is probably further below measured moduli, on average, than that comparison shows.", "properties": {"density": {"bar": "missed, with an error in a change of 9%, against a bar of 5.5% and 80% for predicting no change", "least_change_taken_as_resolved": "10%"}, "Young's modulus": {"bar": "unchecked", "least_change_taken_as_resolved": "22%"}}}, "atoms_in_the_cell": {"Al": 30, "Zr": 70}, "density_g_per_cm3": 5.645, "youngs_modulus_gpa": 78.501, "mean_coordination": 12.06, "mean_bond_length_angstrom": 3.104, "formation_energy_ev_per_atom": -0.199, "bulk_modulus_gpa": 96.629, "shear_modulus_gpa": 28.763, "failures": [], "structure_from_the_learned_potential": {"cubic_cell_side_angstrom": 12.843, "positions_angstrom": {"Al": [[4.069, 3.727, 3.958], [0.51, 5.843, 1.563], [1.757, 6.389, 9.601], [8.329, 9.413, 6.506], [10.818, 8.365, 5.703], [7.309, 10.851, 4.092], [8.967, 6.452, 1.417], [10.348, 2.172, 8.503], [5.517, 4.007, 1.297], [0.323, 12.152, 10.921], [9.041, 0.927, 0.199], [0.807, 9.501, 0.428], [7.639, 11.654, 12.327], [3.391, 9.61, 5.103], [0.248, 12.763, 5.64], [11.591, 11.167, 0.188], [1.809, 0.822, 8.884], [4.56, 8.082, 2.744], [10.661, 10.123, 7.66], [12.549, 2.013, 10.059], [3.912, 5.767, 7.777], [4.805, 12.069, 12.827], [7.507, 7.31, 10.606], [11.981, 3.084, 3.946], [0.708, 7.284, 5.407], [4.892, 9.699, 8.858], [5.427, 4.11, 9.038], [12.403, 7.157, 10.854], [1.09, 10.57, 8.547], [7.808, 0.454, 5.083]], "Zr": [[0.425, 10.02, 5.793], [8.398, 4.905, 8.783], [6.789, 2.853, 3.702], [2.284, 3.637, 9.432], [5.952, 11.16, 6.636], [3.989, 1.492, 1.82], [3.769, 4.128, 11.931], [4.549, 11.142, 2.975], [10.015, 3.052, 11.312], [11.742, 4.83, 9.104], [6.047, 6.901, 0.345], [2.136, 6.887, 12.408], [1.228, 2.904, 1.558], [2.915, 12.068, 6.759], [9.578, 1.596, 2.917], [3.621, 6.47, 5.018], [3.326, 5.651, 1.885], [8.251, 3.66, 1.091], [11.109, 4.141, 1.34], [3.241, 11.552, 10.336], [6.898, 4.567, 11.456], [8.585, 3.089, 6.398], [8.54, 6.49, 5.938], [6.405, 7.432, 7.92], [9.338, 4.515, 3.799], [2.768, 8.398, 7.547], [4.801, 0.762, 4.721], [9.77, 7.567, 8.753], [5.855, 9.563, 11.461], [11.491, 7.778, 0.677], [6.544, 5.961, 3.274], [8.753, 12.525, 7.693], [11.463, 9.799, 10.419], [8.182, 10.039, 9.47], [1.872, 1.742, 4.237], [0.216, 4.344, 11.846], [6.055, 8.403, 5.078], [3.641, 9.408, 0.474], [6.818, 0.2, 2.164], [0.215, 2.508, 7.018], [10.667, 1.32, 5.709], [11.408, 6.612, 3.508], [12.605, 7.947, 8.082], [11.874, 9.769, 2.937], [6.043, 4.656, 6.141], [1.717, 12.162, 0.717], [11.226, 5.115, 6.278], [4.442, 1.613, 9.974], [10.226, 11.362, 4.977], [12.147, 0.154, 2.845], [1.32, 5.185, 7.064], [6.283, 1.711, 12.445], [9.385, 11.369, 1.925], [11.91, 1.299, 0.03], [8.914, 8.516, 3.437], [6.68, 9.632, 1.592], [9.029, 9.093, 12.447], [4.557, 6.862, 10.376], [1.93, 9.025, 10.685], [6.242, 12.212, 9.745], [6.079, 1.574, 7.303], [1.675, 8.22, 2.869], [2.257, 1.452, 11.8], [1.314, 4.82, 4.096], [11.929, 12.551, 8.17], [9.914, 5.943, 11.593], [3.355, 2.818, 6.742], [1.813, 11.47, 3.584], [7.667, 2.009, 9.788], [10.067, 12.556, 10.689]]}}, "structure_relaxed_by_dft": {"cubic_cell_side_angstrom": 12.84, "positions_angstrom": {"Al": [[4.106, 3.746, 3.88], [0.549, 5.816, 1.573], [1.716, 6.342, 9.589], [8.333, 9.402, 6.522], [10.796, 8.401, 5.676], [7.393, 10.799, 4.093], [8.988, 6.463, 1.399], [10.292, 2.123, 8.535], [5.555, 3.996, 1.306], [0.296, 12.148, 10.929], [9.083, 0.889, 0.28], [0.788, 9.551, 0.411], [7.615, 11.644, 12.337], [3.381, 9.54, 5.077], [0.236, 12.743, 5.646], [11.615, 11.225, 0.19], [1.833, 0.822, 8.87], [4.579, 8.096, 2.749], [10.683, 10.119, 7.636], [12.553, 2.06, 10.044], [3.908, 5.749, 7.816], [4.801, 12.092, 12.797], [7.476, 7.297, 10.628], [11.977, 3.14, 3.953], [0.847, 7.3, 5.352], [4.891, 9.714, 8.799], [5.367, 4.04, 9.097], [12.342, 7.12, 10.793], [1.05, 10.521, 8.556], [7.788, 0.439, 5.101]], "Zr": [[0.407, 9.99, 5.827], [8.339, 4.883, 8.796], [6.821, 2.834, 3.682], [2.297, 3.627, 9.401], [5.949, 11.173, 6.527], [3.994, 1.541, 1.772], [3.745, 4.129, 11.915], [4.563, 11.194, 3.113], [9.944, 3.022, 11.33], [11.685, 4.78, 9.039], [6.075, 6.942, 0.337], [2.012, 6.967, 12.368], [1.223, 2.935, 1.504], [2.877, 12.055, 6.727], [9.571, 1.573, 2.978], [3.706, 6.435, 5.04], [3.351, 5.659, 1.783], [8.295, 3.685, 1.126], [11.136, 4.194, 1.322], [3.206, 11.512, 10.357], [6.87, 4.554, 11.513], [8.596, 3.14, 6.398], [8.52, 6.508, 5.967], [6.392, 7.449, 7.939], [9.332, 4.545, 3.802], [2.758, 8.386, 7.555], [4.768, 0.911, 4.772], [9.707, 7.58, 8.806], [5.79, 9.6, 11.425], [11.524, 7.751, 0.654], [6.589, 5.956, 3.267], [8.754, 12.489, 7.71], [11.4, 9.805, 10.371], [8.153, 10.006, 9.493], [1.916, 1.72, 4.257], [0.185, 4.395, 11.819], [6.139, 8.365, 5.032], [3.677, 9.417, 0.465], [6.844, 0.148, 2.177], [0.237, 2.481, 6.977], [10.664, 1.345, 5.748], [11.509, 6.593, 3.574], [12.576, 7.874, 8.017], [11.907, 9.821, 2.876], [6.056, 4.628, 6.201], [1.699, 12.19, 0.716], [11.181, 5.149, 6.299], [4.456, 1.546, 10.113], [10.228, 11.423, 4.97], [12.169, 0.241, 2.887], [1.333, 5.171, 6.992], [6.383, 1.676, 12.497], [9.39, 11.286, 1.91], [11.899, 1.344, 0.008], [8.956, 8.483, 3.407], [6.713, 9.649, 1.603], [8.983, 9.051, 12.428], [4.562, 6.83, 10.42], [1.859, 8.977, 10.699], [6.258, 12.136, 9.724], [6.029, 1.533, 7.341], [1.712, 8.217, 2.773], [2.175, 1.504, 11.801], [1.39, 4.812, 4.048], [11.965, 12.572, 8.193], [9.894, 5.894, 11.58], [3.375, 2.871, 6.718], [1.785, 11.47, 3.594], [7.577, 2.03, 9.792], [10.032, 12.567, 10.744]]}}, "run_times": ["tight r²SCAN relaxation in our DFT code, 6 runs (100 atoms): 25 to 65 s each on 16 vCPUs (AMD EPYC).", "r²SCAN relaxations in our DFT code at a strain of each sign, 18 runs (100 atoms): 40 to 190 s each on 16 vCPUs (AMD EPYC, Intel Xeon)."]}